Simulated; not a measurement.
{"fragment": "cyclo[C(CH2)CHCHCHCH]", "formula": "C6H6", "face": "D0₂₃-ZrAl₃(110)", "about": "Part of a network of reactions for the thermal atomic layer deposition of ZrAl3 on itself. The slab was cut from the crystal at rev-vdW-DF2's lattice (a = 4.007, c = 17.296 Å), and is 8.6 Å thick, with its lowest 57% of atoms held and Al outermost. In rev-vdW-DF2 it had the lowest surface energy of 26 endings of 5 low-index faces that aren't polar, each in its smallest cell, at chemical potentials midway between those of the film's equilibria with its two neighbouring solids. In rev-vdW-DF2's tests of this slab with Cl, CO and an adatom, a finer k-mesh than the energies' moved an energy of adsorption by up to 0.03 eV (1.9%), a wider cell (where the site was the same) by 0.01 eV (0.7%), and more held layers by 0.05 eV (3.6%), where the percentages are of those energies' mean size. The film is taken to be this form of the crystal, though it may grow in another, or be amorphous.", "method": "Plane-wave PAW DFT. rev-vdW-DF2 made the structures and vibrations, from starts that learned potentials proposed, and r²SCAN+rVV10, optB88-vdW and RPBE are single points on those structures. optB88-vdW is close kin to rev-vdW-DF2, so their agreement shows little, and RPBE has no dispersion, so it binds large fragments too weakly. A star marks what is adsorbed. Each fragment is alone in its cell on a clean face, where a film that grows is crowded and rough. Energies are electronic, with no zero-point energy unless they say so. The slab is Al66Zr18, with its lowest 48 atoms held, in a cell of 1.47 nm² by 25 Å, with a dipole correction. Its k-mesh is 2×2 shifted for structures and 3×3 shifted for energies, which are extrapolated from a Gaussian smearing of 0.2 eV. Each energy had a search for lower electronic states. rev-vdW-DF2's also tested for a magnet, and the other methods have spin only where it found one. Free molecules and solids were relaxed in rev-vdW-DF2 too, in cells and meshes of their own, and each method has one cutoff for them and the slab. Atoms count as bonded within 1.22 times the sum of their covalent radii plus 0.1 Å, and hollows of different stacking aren't told apart. Wavenumbers are with the slab held still, so by the reduced mass the stretch of a bond to one of its atoms is too low, by up to about half where that atom is much the lighter.", "search": "The learned potential PET-MAD relaxed 112 starts, which were made by docking it at random sites. It then tried 96 changes to the lowest. Another learned potential relaxed 144 more starts. DFT relaxed 5 of the proposed structures.", "known_errors": ["Against 9 binding energies of H, O and small molecules on Ru, Rh and Ir, derived from measurements, the mean absolute error was 0.33 eV (29% of the mean size) in rev-vdW-DF2, 0.49 (43%) in r²SCAN+rVV10, 0.33 (29%) in optB88-vdW and 0.29 (25%) in RPBE. In rev-vdW-DF2, all of them were too strong. RPBE's error is mostly that of NH₃ and two alkanes, which it binds too weakly or not at all. In rev-vdW-DF2, 7 differences between them of over 0.2 eV (0.61 on average) were 25% off, and 100% had the right sign. So rev-vdW-DF2 missed our pass mark (0.2 eV and 25%, with differences under 50% off and 85% right in sign). Trends between faces are barely tested. No measured case had a halogen, a precursor or a large ligand, or was on Mo or a compound.", "A random 75 early fragments were searched again, about three times as hard and from another seed. In rev-vdW-DF2 that found a state over 0.1 eV lower (3% of a mean formation energy) in 6 of them, by at most 0.8 eV. The larger ones among them had had about 50 to 65 starts on PET-MAD, where later ones have 112."], "first_starts_that_became_something_else_on_PET-MAD": {"cyclo[C(CH2)CHCCHCH]* + H*": 3}, "adsorption_energy_eV": {"reaction": "cyclo[C(CH2)CHCHCHCH](g) → cyclo[C(CH2)CHCHCHCH]*", "rev-vdW-DF2": -1.98, "r²SCAN+rVV10": -2.1, "optB88-vdW": -1.96, "RPBE": -0.99, "range": "1.11 eV, 63% of their mean size (0.14 eV without RPBE)", "signs": "agree"}, "formation_energy_eV": {"reaction": "6 CH4(g) → cyclo[C(CH2)CHCHCHCH]* + 9 H2(g)", "rev-vdW-DF2": 5.86, "r²SCAN+rVV10": 6.73, "optB88-vdW": 5.81, "RPBE": 7.44, "range": "1.63 eV, 25% of their mean size (0.92 eV without RPBE)", "signs": "agree"}, "desorption": {"about": "Whole, by detailed balance with an ideal gas, assuming that every collision sticks with no barrier, on 15 sites a nm². It may react sooner. The adsorbate's atoms vibrate harmonically on a rigid slab, with imaginary modes and those under 50 cm⁻¹ raised to that, which understates the entropy of what is loosely bound.", "°C": [200, 300, 400], "rev-vdW-DF2_zero_point_change_on_adsorbing_eV": -0.0, "free_energy_of_adsorption_at_10_Pa_eV": {"rev-vdW-DF2": [-0.7, -0.44, -0.18], "r²SCAN+rVV10": [-0.83, -0.56, -0.31], "optB88-vdW": [-0.68, -0.42, -0.16], "RPBE": [0.29, 0.55, 0.8]}, "log10_rate_constant_per_s": {"rev-vdW-DF2": [-3.5, 0.1, 2.5], "r²SCAN+rVV10": [-4.8, -1.0, 1.6], "optB88-vdW": [-3.3, 0.2, 2.7], "RPBE": [7.0, 8.7, 9.9], "range": [11.8, 9.7, 8.3], "range_without_RPBE": [1.5, 1.2, 1.1]}}, "in_rev-vdW-DF2": {"bonded": "C to 1 Al (×4)", "bonds_to_the_slab_Å": {"C1–Al(s)": [2.11], "C4–Al(s)": [2.18], "C7–Al(s)": [2.55], "C11–Al(s)": [2.55]}, "own_bonds_Å": {"C1–C4": 1.5, "C4–C5": 1.43, "C5–C7": 1.42, "C7–C9": 1.42, "C4–C11": 1.44, "C9–C11": 1.42}, "bader_charge_e": -1.35, "bader_charges_e": {"C1": -0.59, "C4": -0.32, "C5": -0.13, "C7": -0.2, "C9": -0.18, "C11": -0.13}, "work_function_eV": {"clean": 4.21, "with_it": 4.05}, "largest_move_of_a_slab_atom_Å": 0.15, "wavenumbers_cm-1": "47 68 81 97 165 302 304 422 556 600 615 626 720 739 800 819 833 907 1001 1010 1035 1038 1046 1193 1225 1314 1362 1379 1384 1435 2937 2998 3106 3117 3127 3131", "poses_and_their_eV_above_it_on_the_structures_mesh": [["C to 1 Al (×4)", 0.0], ["C to 1 Al (×4)", 0.02], ["C to 1 Al (×3)", 0.09]], "structure_Å": "C1 0.00 0.00 1.99; H2 -0.92 0.32 2.51; H3 0.37 -0.92 2.47; C4 1.04 1.08 2.11; C5 2.46 0.92 2.17; H6 2.98 -0.04 2.17; C7 3.07 2.19 2.36; H8 4.12 2.35 2.59; C9 2.04 3.17 2.35; H10 2.16 4.23 2.56; C11 0.80 2.50 2.16; H12 -0.18 2.97 2.15; Al(s) -0.72 -0.71 0.15; Al(s) 1.26 1.32 -0.05; Al(s) 3.28 3.36 0.11"}, "run_times": ["a search for a fragment's poses with the learned potential PET-MAD (96 atoms): 893 s on 16 vCPUs (Intel Xeon).", "relaxations with a learned potential, and not DFT (96 atoms): 31 s on one shared H100.", "rev-vdW-DF2 relaxation of a slab, 6 runs (84 to 96 atoms): 34 to 233 s each on 16 vCPUs (AMD EPYC, Intel Xeon).", "rev-vdW-DF2 single point on a slab, with a search for lower electronic states, 4 runs (84 to 96 atoms): 63 to 699 s each on 16 vCPUs (AMD EPYC, Intel Xeon).", "r²SCAN+rVV10 single point on a slab, with a search for lower electronic states, 2 runs (84 to 96 atoms): 99 to 452 s each on 16 vCPUs (AMD EPYC, Intel Xeon).", "optB88-vdW single point on a slab, with a search for lower electronic states, 2 runs (84 to 96 atoms): 35 to 56 s each on 16 vCPUs (AMD EPYC).", "RPBE single point on a slab, with a search for lower electronic states, 2 runs (84 to 96 atoms): 31 to 93 s each on 16 vCPUs (AMD EPYC, Intel Xeon).", "rev-vdW-DF2 force constants of an adsorbate by finite differences in the DFT code, 2 runs (96 atoms): 566 to 666 s each on 16 vCPUs (AMD EPYC, Intel Xeon)."]}